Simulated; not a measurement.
{"formula": "BaZnV2O7", "space_group": "P2_1/c", "property": "electric field gradients and quadrupole couplings", "method": {"name": "r²SCAN", "program": "dft", "known_error": "In our tests on 74 crystals, 83 quadrupole couplings of various elements lay typically 10% from the measured ones, and within 25% four times in five, though small ones can be far off."}, "notes": ["The gradients are for atoms at rest. Vzz is the tensor's principal value of largest size. A coupling is the size of eQVzz/h, for the isotope's tabulated quadrupole moment Q (Stone, IAEA, INDC(NDS)-0833, 2021). A site's number counts its element's sites in the structure's order.", "The remaining notes are on the crystal's structure and ground state.", "In our tests on thirteen oxides of pentavalent V, the gap in r²SCAN was from 13% narrower than the measured one to 30% wider, and more often wider."], "caution": "Some of these results are doubtful; see the notes after them.", "values": {"sites": {"Ba": {"Vzz_1e21_V_per_m2": 10.2, "asymmetry": 0.59, "isotope": "137Ba", "quadrupole_coupling_size_MHz": 58.3, "highest_NQR_line_MHz": 30.8}, "Zn": {"Vzz_1e21_V_per_m2": -5.48, "asymmetry": 0.95, "isotope": "67Zn", "quadrupole_coupling_size_MHz": 16.2, "highest_NQR_line_MHz": 4.31}, "V1": {"Vzz_1e21_V_per_m2": -2.83, "asymmetry": 0.9, "Vzz_axis": "towards a neighbouring O", "isotope": "51V", "quadrupole_coupling_size_MHz": 3.56, "highest_NQR_line_MHz": 0.696}, "V2": {"Vzz_1e21_V_per_m2": 3.02, "asymmetry": 0.42, "Vzz_axis": "at 89° to its shortest bond (to O)", "isotope": "51V", "quadrupole_coupling_size_MHz": 3.79, "highest_NQR_line_MHz": 0.798}, "O1": {"Vzz_1e21_V_per_m2": 4.49, "asymmetry": 0.6, "isotope": "17O", "quadrupole_coupling_size_MHz": 2.78, "highest_NQR_line_MHz": 0.785}, "O2": {"Vzz_1e21_V_per_m2": -3.93, "asymmetry": 0.07, "isotope": "17O", "quadrupole_coupling_size_MHz": 2.43, "highest_NQR_line_MHz": 0.73}, "O3": {"Vzz_1e21_V_per_m2": 4.62, "asymmetry": 0.54, "isotope": "17O", "quadrupole_coupling_size_MHz": 2.86, "highest_NQR_line_MHz": 0.817}, "O4": {"Vzz_1e21_V_per_m2": -1.48, "asymmetry": 0.72, "isotope": "17O", "quadrupole_coupling_size_MHz": 0.917, "highest_NQR_line_MHz": 0.254}, "O5": {"Vzz_1e21_V_per_m2": 3.82, "asymmetry": 0.6, "isotope": "17O", "quadrupole_coupling_size_MHz": 2.36, "highest_NQR_line_MHz": 0.668}, "O6": {"Vzz_1e21_V_per_m2": 2.74, "asymmetry": 0.27, "isotope": "17O", "quadrupole_coupling_size_MHz": 1.7, "highest_NQR_line_MHz": 0.501}, "O7": {"Vzz_1e21_V_per_m2": -1.37, "asymmetry": 0.44, "isotope": "17O", "quadrupole_coupling_size_MHz": 0.847, "highest_NQR_line_MHz": 0.245}}}, "structure": {"cell": {"a": 5.561, "b": 15.182, "c": 8.762, "beta": 122.33}, "sites": [["Ba", "4e", 0.069, 0.2161, 0.353], ["Zn", "4e", 0.0728, 0.5494, 0.867], ["V", "4e", 0.4161, 0.0631, 0.2134], ["V", "4e", 0.4165, 0.6323, 0.6668], ["O", "4e", 0.2185, 0.1421, 0.7099], ["O", "4e", 0.2222, 0.5534, 0.1311], ["O", "4e", 0.2397, 0.053, 0.3216], ["O", "4e", 0.2694, 0.7156, 0.5234], ["O", "4e", 0.2976, 0.6369, 0.808], ["O", "4e", 0.312, 0.5268, 0.5581], ["O", "4e", 0.3495, 0.1616, 0.1201]], "relaxed_in": "r²SCAN", "starting_structure": "a calculated one from the Materials Project"}, "ground_state": {"method": "r²SCAN", "program": "dft", "energy_above_hull_meV_per_atom": 0, "magnetic_order": "none"}, "notes_on_the_results": {"notes": ["By Löwdin's projections, V1's d orbitals hold 3.28 electrons, and dxy + dx²−y² − (dxz + dyz)/2 − dz² is −0.13, with z along the axis of Vzz; V2's d orbitals hold 3.29 electrons, and dxy + dx²−y² − (dxz + dyz)/2 − dz² is +0.13, with z along the axis of Vzz. These counts move charge from anions to cations, so they compare only between sites with like neighbours, and to about 0.03 electron. A positive imbalance makes Vzz more positive, but uneven p orbitals, which aren't counted, often outweigh it.", "Where the asymmetry is near 1, Vzz's sign and axis say little.", "The remaining notes are on the crystal's structure and ground state.", "Learned potentials relaxed some other structures of this formula and put them higher, and DFT didn't calculate them, so one may still be lower."]}, "run_times": {"this_property": ["r²SCAN single point with electric field gradients (44 atoms, 72 k-points): 26 s on 16 vCPUs (AMD EPYC).", "r²SCAN single point (44 atoms, 72 k-points): 44 s on 16 vCPUs (AMD EPYC).", "Together these used 19 vCPU-minutes."]}}